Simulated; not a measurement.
{"material": "amorphous SiO₂/largely crystalline HfO₂ with an oxide layer of 75% Dy and 25% Ca", "family": "dipole layers between amorphous silica and largely crystalline hafnia", "design": {"dopant": "Ca", "codopant": "Dy", "share": 75}, "added_cations_1e14_per_cm2": {"Ca": 1.81, "Dy": 5.44}, "method": "Learned potentials made this structure. NEP89 quenched the two films, and PET-MAD relaxed them, and then, with every mass set to 25 u, melted the middle of the stack at 5000 K, held it at 3200 K for 4.5 ps, cooled it to 1400 K in 9 ps and then to 100 K, and relaxed it. r²SCAN in our DFT code at 500 eV (PAW, Γ point, dipole correction) then relaxed it for up to 12 steps, towards 0.12 eV/Å. Atoms tagged 0 stayed where the potentials put them, and those tagged 2 moved as one body. The undoped stacks' and crystalline oxides' values were calculated beforehand in our DFT code, with the same PAW files. A threshold shift is the vacuum step of a blank, which is the same stack with a layer of HfO₂, less this stack's. The learned potential is poor for open 4f shells, so it melted Y in place of Dy, and only the DFT relaxation tells the two apart. There Dy is trivalent, with its 4f electrons held in the core, so their levels are left out of the gap.", "check_against_measurements": "This method missed its check: for six elements, differences between mean shifts were 0.32 V off, where 0.25 was allowed and predicting no change gives 0.44. That supports a large change's direction, and not its size. The other quantities are unchecked. No measured shift was compared for Ca. Measured with Dy alone, in other stacks: about −0.25 V from a 1 nm cap, of which an unknown share reached the interface (Van Elshocht et al., Journal of Vacuum Science and Technology B 27, 209, 2009).", "limits": "There is no silicon channel, gate metal or fixed charge, and the layer was put at the interface by hand. The potentials have no explicit long-range electrostatics. PET-MAD's energies favour large dipoles more than r²SCAN's do, so it probably exaggerates differences between layers. The slab's free faces can set its gap. The melt's height is fixed by an assumed volume for each oxide, which the added thickness mostly repeats.", "note": "This is one small glass. Its step scatters from glass to glass by 0.6 to 1.2 V, depending on the layer, so only the mean of many is a prediction. A state's shares are as our DFT code divides it among the atoms, and another division would give other shares.", "caution": "Some of these results are doubtful; see the notes after them.", "zero_of_the_shifts": "The blank only adds HfO₂ to HfO₂, which should shift nothing, yet its vacuum step lies 0.26 ± 0.05 V from that of the stack with no layer, for an unknown cause. So the zero of these shifts is unsure by about that much, and those from the blank were mostly more negative than the measured ones.", "threshold_shift_of_all_cells_V": {"mean": -0.595, "standard_error": 0.078, "cells": 128, "mean_from_the_stack_with_no_layer": -0.33}, "r2SCAN": {"vacuum_step_hafnia_less_silica_eV": -1.015, "slab_gap_eV": 4.189, "highest_filled_state_shares": {"O": 0.96, "Si": 0.0, "Hf": 0.03, "Dy": 0.0, "Ca": 0.0}, "lowest_empty_state_shares": {"O": 0.43, "Si": 0.0, "Hf": 0.56, "Dy": 0.01, "Ca": 0.0}, "threshold_shift_V": -0.413, "largest_force_left_eV_per_angstrom": 0.115, "dopants": {"Ca": {"effective_coordination_number": 5.6, "oxygen_bond_angstrom": 2.43, "share_of_its_oxygens_on_Si": 0.25, "share_of_its_oxygens_on_Hf": 0.83}, "Dy": {"effective_coordination_number": 5.15, "oxygen_bond_angstrom": 2.263, "share_of_its_oxygens_on_Si": 0.35, "share_of_its_oxygens_on_Hf": 0.65}}, "Si_O_Si_bridges": 44, "oxygens_on_one_Si": 8, "O_O_bonds": 0}, "structure_from_the_learned_potentials": {"cell_angstrom": [10.5, 10.5, 29.0], "elements": "O Si Si Si O O O Si O O O Si Si O Si O Si Si Si O Si O O Si O O O Si Si O O O O O Si O O Si O O Si O O O O Si O O Si O O O O Si O Si O O O Si Si O O Si O O O O O O O O O O O O O O O Hf O O O Hf O O O Hf O O Hf O Hf O O O O Hf O O O Hf O O Hf O O Hf Hf Hf O O O Hf O Hf O O O O O Hf Hf Hf Hf O O O Hf Hf O O Hf O O O Hf Hf Hf O Hf O O O O O Dy O O Dy O O O O Dy Ca Dy O O Dy Dy Ca O", "tags": "0011110000011011100100011010011000111010011111001101010011111000110111101221211111121212122121112112222112212112212122121212211112221222112122211111111111111111111", "positions_angstrom": [[3.377, 3.662, 5.826], [4.443, 4.417, 6.809], [6.915, 6.249, 9.012], [6.938, 4.444, 14.691], [8.299, 8.997, 13.889], [9.398, 5.475, 12.167], [4.053, 10.207, 8.274], [3.452, 9.07, 7.271], [10.32, 10.194, 5.639], [0.429, 7.787, 6.922], [9.6, 4.135, 7.137], [3.862, 8.594, 11.795], [4.905, 10.121, 9.627], [0.727, 4.237, 5.182], [4.501, 0.828, 12.152], [4.67, 8.684, 10.379], [0.968, 7.9, 11.303], [1.226, 7.245, 8.271], [0.24, 4.218, 8.256], [6.053, 3.875, 13.394], [5.361, 7.169, 6.754], [0.87, 9.965, 8.094], [9.397, 2.346, 5.148], [9.061, 9.48, 12.551], [0.423, 1.263, 10.139], [4.699, 8.564, 6.367], [6.473, 10.5, 9.433], [9.644, 3.925, 5.55], [10.428, 0.563, 8.769], [1.41, 6.445, 11.901], [9.068, 10.187, 9.085], [4.219, 6.012, 6.687], [7.773, 5.666, 7.781], [6.551, 6.678, 5.762], [9.961, 1.595, 11.469], [2.255, 8.877, 11.585], [9.858, 4.173, 9.696], [0.819, 9.331, 6.594], [6.01, 1.554, 12.323], [2.749, 7.837, 8.109], [1.814, 3.294, 6.028], [8.079, 6.253, 10.155], [9.922, 0.352, 12.57], [10.466, 7.483, 18.273], [4.971, 3.38, 10.961], [2.922, 5.833, 11.984], [6.019, 4.172, 6.417], [0.948, 5.666, 8.367], [7.917, 0.059, 10.147], [4.236, 0.733, 10.562], [9.992, 1.498, 7.516], [10.137, 8.29, 12.163], [1.41, 1.772, 5.618], [4.503, 4.454, 9.836], [2.364, 9.515, 6.143], [7.235, 5.285, 6.272], [1.354, 9.077, 16.034], [3.276, 5.272, 10.501], [0.677, 7.798, 9.722], [8.798, 4.878, 10.79], [6.271, 3.146, 11.921], [4.112, 3.984, 8.334], [5.928, 7.349, 8.282], [10.37, 1.303, 5.934], [5.809, 5.346, 9.712], [10.395, 2.889, 12.262], [1.483, 3.366, 7.626], [7.924, 9.498, 11.377], [4.59, 9.75, 12.716], [7.582, 3.832, 11.25], [3.947, 7.064, 12.37], [8.346, 4.826, 5.155], [7.642, 8.986, 19.232], [3.429, 5.348, 22.034], [10.428, 0.096, 22.031], [8.841, 6.647, 20.211], [6.927, 7.875, 21.844], [3.601, 2.681, 18.475], [1.476, 3.119, 15.252], [3.45, 7.287, 19.39], [5.125, 6.676, 20.328], [1.745, 1.296, 20.223], [2.431, 0.685, 17.312], [10.428, 3.874, 23.42], [1.314, 3.911, 19.557], [8.677, 2.58, 23.791], [8.499, 1.405, 20.121], [1.678, 1.21, 22.314], [6.662, 3.555, 16.001], [5.177, 7.832, 23.799], [3.429, 3.872, 23.417], [7.693, 0.298, 16.885], [5.18, 1.209, 22.314], [3.402, 5.355, 18.523], [0.24, 5.173, 17.412], [9.218, 3.914, 19.534], [3.427, 2.621, 21.83], [0.904, 7.077, 16.467], [5.257, 0.978, 20.212], [1.682, 5.02, 23.851], [3.428, 0.094, 22.028], [8.678, 6.466, 22.331], [1.677, 2.58, 23.785], [5.38, 7.447, 18.006], [3.407, 4.004, 19.982], [8.678, 10.276, 23.848], [10.429, 5.35, 22.038], [6.814, 7.06, 19.35], [10.427, 9.129, 23.426], [6.99, 0.357, 18.678], [5.296, 4.021, 20.328], [5.178, 2.578, 23.786], [10.421, 2.625, 21.833], [1.946, 3.962, 17.039], [5.179, 5.019, 23.849], [10.498, 5.592, 19.401], [10.419, 7.876, 21.845], [8.675, 7.833, 23.806], [0.14, 2.538, 17.554], [6.927, 2.623, 21.831], [8.568, 4.47, 14.568], [8.678, 1.213, 22.316], [7.15, 3.566, 19.904], [5.18, 6.461, 22.327], [6.93, 3.872, 23.419], [6.8, 2.458, 18.327], [3.271, 9.275, 19.075], [5.054, 0.346, 17.738], [3.275, 9.38, 16.87], [3.428, 9.128, 23.423], [6.93, 5.348, 22.036], [1.679, 10.275, 23.845], [10.444, 2.136, 19.546], [5.177, 10.275, 23.846], [1.675, 7.833, 23.798], [8.68, 5.021, 23.852], [5.199, 2.404, 16.925], [3.502, 0.738, 19.299], [6.928, 9.127, 23.425], [3.996, 3.907, 16.265], [1.678, 6.462, 22.328], [6.929, 0.095, 22.031], [3.426, 7.873, 21.843], [1.683, 6.554, 20.22], [8.443, 1.472, 10.789], [2.24, 5.664, 15.891], [8.536, 6.751, 13.793], [10.344, 0.144, 18.702], [3.27, 1.542, 12.81], [0.398, 4.481, 13.631], [4.545, 8.587, 15.599], [10.326, 6.569, 14.841], [2.772, 7.509, 17.437], [6.504, 6.013, 14.88], [0.369, 0.502, 16.706], [6.257, 10.082, 15.168], [4.5, 6.381, 16.31], [7.177, 5.239, 18.634], [4.899, 1.467, 15.257], [9.785, 8.847, 19.786], [3.509, 2.988, 14.264], [8.683, 3.901, 17.098], [2.735, 4.704, 13.096]]}, "structure_after_r2SCAN": {"cell_angstrom": [10.5, 10.5, 29.0], "elements": "O Si Si Si O O O Si O O O Si Si O Si O Si Si Si O Si O O Si O O O Si Si O O O O O Si O O Si O O Si O O O O Si O O Si O O O O Si O Si O O O Si Si O O Si O O O O O O O O O O O O O O O Hf O O O Hf O O O Hf O O Hf O Hf O O O O Hf O O O Hf O O Hf O O Hf Hf Hf O O O Hf O Hf O O O O O Hf Hf Hf Hf O O O Hf Hf O O Hf O O O Hf Hf Hf O Hf O O O O O Dy O O Dy O O O O Dy Ca Dy O O Dy Dy Ca O", "tags": "0011110000011011100100011010011000111010011111001101010011111000110111101221211111121212122121112112222112212112212122121212211112221222112122211111111111111111111", "positions_angstrom": [[3.377, 3.662, 5.826], [4.443, 4.417, 6.809], [6.927, 6.258, 9.009], [7.131, 4.449, 14.58], [8.4, 9.003, 13.88], [9.473, 5.478, 12.103], [4.053, 10.207, 8.274], [3.452, 9.07, 7.271], [10.32, 10.194, 5.639], [0.429, 7.787, 6.922], [9.6, 4.135, 7.137], [3.932, 8.561, 11.768], [4.92, 10.116, 9.618], [0.727, 4.237, 5.182], [4.559, 0.777, 12.152], [4.698, 8.66, 10.332], [1.027, 7.889, 11.3], [1.226, 7.245, 8.271], [0.24, 4.218, 8.256], [6.184, 3.847, 13.346], [5.361, 7.169, 6.754], [0.87, 9.965, 8.094], [9.397, 2.346, 5.148], [9.122, 9.486, 12.53], [0.448, 1.261, 10.125], [4.699, 8.564, 6.367], [6.491, 10.496, 9.44], [9.644, 3.925, 5.55], [10.428, 0.563, 8.769], [1.47, 6.437, 11.907], [9.076, 10.186, 9.081], [4.219, 6.012, 6.687], [7.773, 5.666, 7.781], [6.551, 6.678, 5.762], [9.999, 1.599, 11.454], [2.321, 8.85, 11.58], [9.87, 4.155, 9.679], [0.819, 9.331, 6.594], [6.055, 1.543, 12.251], [2.749, 7.837, 8.109], [1.814, 3.294, 6.028], [8.097, 6.275, 10.143], [9.978, 0.354, 12.546], [10.804, 7.49, 18.152], [4.985, 3.399, 10.963], [2.984, 5.828, 11.938], [6.019, 4.172, 6.417], [0.948, 5.666, 8.367], [7.935, 0.056, 10.153], [4.249, 0.715, 10.565], [9.992, 1.498, 7.516], [10.196, 8.29, 12.151], [1.41, 1.772, 5.618], [4.522, 4.462, 9.822], [2.364, 9.515, 6.143], [7.235, 5.285, 6.272], [1.615, 9.064, 15.876], [3.298, 5.309, 10.438], [0.696, 7.792, 9.729], [8.825, 4.89, 10.755], [6.326, 3.132, 11.862], [4.112, 3.984, 8.334], [5.928, 7.349, 8.282], [10.37, 1.303, 5.934], [5.836, 5.337, 9.699], [10.44, 2.892, 12.233], [1.483, 3.366, 7.626], [7.97, 9.487, 11.376], [4.699, 9.696, 12.667], [7.617, 3.827, 11.171], [4.031, 7.031, 12.335], [8.346, 4.826, 5.155], [7.994, 8.962, 19.019], [3.812, 5.34, 21.858], [10.811, 0.088, 21.854], [9.192, 6.646, 20.049], [7.311, 7.867, 21.667], [3.993, 2.632, 18.367], [1.661, 3.107, 15.135], [3.818, 7.262, 19.211], [5.502, 6.697, 20.153], [2.123, 1.298, 20.053], [2.753, 0.682, 17.159], [10.812, 3.866, 23.243], [1.687, 3.902, 19.263], [9.06, 2.572, 23.615], [8.861, 1.373, 19.945], [2.062, 1.202, 22.137], [6.859, 3.635, 15.928], [5.561, 7.824, 23.623], [3.812, 3.864, 23.24], [8.13, 0.294, 16.735], [5.563, 1.201, 22.137], [3.797, 5.339, 18.34], [0.484, 5.185, 17.259], [9.577, 3.904, 19.425], [3.81, 2.613, 21.654], [1.16, 7.071, 16.315], [5.635, 0.962, 20.044], [2.066, 5.012, 23.674], [3.812, 0.086, 21.851], [9.062, 6.458, 22.154], [2.061, 2.572, 23.608], [5.71, 7.398, 17.813], [3.79, 3.99, 19.817], [9.062, 10.268, 23.671], [10.812, 5.342, 21.862], [7.163, 7.043, 19.139], [10.811, 9.121, 23.25], [7.363, 0.353, 18.496], [5.672, 4.054, 20.158], [5.562, 2.57, 23.609], [10.804, 2.617, 21.656], [2.167, 3.952, 16.92], [5.562, 5.011, 23.673], [10.826, 5.59, 19.254], [10.803, 7.868, 21.668], [9.059, 7.825, 23.629], [0.424, 2.534, 17.403], [7.31, 2.615, 21.655], [8.758, 4.45, 14.473], [9.061, 1.205, 22.14], [7.516, 3.537, 19.735], [5.564, 6.453, 22.151], [7.313, 3.864, 23.242], [7.15, 2.449, 18.149], [3.639, 9.246, 18.884], [5.442, 0.321, 17.563], [3.523, 9.349, 16.694], [3.812, 9.12, 23.246], [7.314, 5.34, 21.859], [2.063, 10.267, 23.668], [10.806, 2.116, 19.381], [5.561, 10.267, 23.669], [2.059, 7.825, 23.621], [9.064, 5.013, 23.675], [5.47, 2.402, 16.79], [3.871, 0.698, 19.15], [7.312, 9.119, 23.249], [4.193, 3.86, 16.143], [2.062, 6.454, 22.151], [7.313, 0.087, 21.854], [3.81, 7.865, 21.666], [2.063, 6.502, 20.045], [8.472, 1.466, 10.792], [2.47, 5.648, 15.73], [8.694, 6.772, 13.724], [10.712, 0.138, 18.549], [3.319, 1.415, 12.865], [0.535, 4.476, 13.576], [4.8, 8.548, 15.456], [10.504, 6.556, 14.746], [3.047, 7.482, 17.281], [6.705, 6.02, 14.721], [0.662, 0.517, 16.531], [6.526, 10.056, 15.146], [4.734, 6.33, 16.173], [7.569, 5.221, 18.457], [5.181, 1.481, 15.12], [10.111, 8.858, 19.641], [3.682, 2.989, 14.166], [8.955, 3.89, 16.942], [2.835, 4.651, 12.991]]}, "notes_on_the_results": {"known_limit": "Where our DFT code holds a lanthanide's 4f shell in the core, it uses pslibrary's PAW files with an added f projector. That projector was set by agreement with VASP, so a repeat in VASP isn't wholly independent. "}, "run_times": ["melt and quench of 2 cells with the learned potential PET-MAD, 64 runs (163 atoms): 2,611 to 8,496 s each on 4 vCPUs (AMD EPYC, Intel Xeon).", "r²SCAN relaxation in our DFT code, 128 runs (163 atoms): 133 to 1,072 s each on 16 vCPUs (AMD EPYC, Intel Xeon).", "HSE06 single point in our DFT code, 4 runs (163 atoms): 507 to 1,267 s each on 16 vCPUs (AMD EPYC, Intel Xeon)."]}